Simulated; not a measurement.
{"formula": "KNpSnBr6", "space_group": "P-31c", "property": "Mössbauer parameters", "of": {"nucleus": "237Np"}, "method": {"name": "r²SCAN", "program": "dft", "known_error": "In our tests its isomer shifts missed 6 measured ones by 6 mm/s on average, of a range of 92."}, "notes": ["The parameters are for atoms at rest. They are calculated with harder PAW data than usual. Velocities are for the γ ray of 59.54 keV. They are calculated without the U, on the structure and in the magnetic order that r²SCAN+U gave. The coupling is eQVzz, for the ground level's tabulated quadrupole moment Q of +3886 mb (Stone, IAEA, INDC(NDS)-0833, 2021).", "The isomer shift is against NpAl₂, from the density at the nucleus by a straight line that is fitted to the measured shifts of 6 sites. So few sites, of which only one is in a metal, make the known error itself unsure. The one of Np(VI) was missed by 16 mm/s when it was left out of the fit. We haven't compared this nucleus's calculated couplings with measured ones.", "Spin–orbit coupling is left out, which can move the gradients at and beside Np and Sn. In our tests it moved some heavy elements' by next to nothing, and Bi's in Bi₂Se₃ by over half.", "The gradients are those of the magnetic state, whose order, uneven filling of the orbitals or slight distortion can give a site a gradient or an asymmetry that the structure's symmetry forbids.", "The remaining notes are on the crystal's structure and ground state.", "The ground state's moments on neptunium are the spins alone, without the orbital moments that spin–orbit coupling brings. The real moments on neptunium, and their order, may be quite different, or they may vanish.", "r²SCAN+U can choose the wrong magnetic order, or give one to a crystal that really has none."], "caution": "The crystal's structure or ground state is in some doubt; see the notes after the results.", "structure": {"cell": {"a": 7.607, "c": 14.04}, "sites": [["K", "2b", 0, 0, 0], ["Np", "2c", "1/3", "2/3", 0.25], ["Sn", "2d", "2/3", "1/3", 0.25], ["Br", "12i", 0.0075, 0.3679, 0.1305]], "relaxed_in": "r²SCAN+U (U = 1 eV on Np)", "starting_structure": "a calculated one from the Alexandria database"}, "values": {"sites": {"Np": {"isomer_shift_mm_per_s": 29, "quadrupole_coupling_mm_per_s": null}}}, "ground_state": {"method": "r²SCAN+U", "program": "dft", "energy_above_hull_meV_per_atom": 29, "magnetic_order": "ferromagnetic", "kind_of_order_is_decided_in_this_method": false}, "notes_on_the_results": {"notes": ["At Np the calculation gives a quadrupole coupling eQVzz of −5.20 mm/s, from Vzz = −2.66 along c and η = 0, with Vzz in 10²¹ V/m².", "No quadrupole coupling is given as a value, since the f shell may be partly filled, and this calculation can't be relied on for which of its orbitals are filled.", "No hyperfine field is given, since at Np it usually comes mostly from the 5f electrons' orbital moment, which needs spin–orbit coupling.", "The remaining notes are on the crystal's structure and ground state.", "The magnetic order is undecided, since the lowest states are too close to rank with confidence. The spins lie 7.6 Å or more apart and hardly couple, so they would be paramagnetic at all but the lowest temperatures.", "The electrons with a U may settle in several states, and this is the lowest that a search found in this cell."]}, "run_times": {"this_property": ["r²SCAN single point (18 atoms, 18 k-points, spin-polarised): 89 s on 4 vCPUs (Intel Xeon).", "r²SCAN single point (18 atoms, 75 k-points, spin-polarised): 32 s on 16 vCPUs (Intel Xeon).", "r²SCAN single point with electric field gradients (18 atoms, 75 k-points, spin-polarised, 800 eV cutoff): 2.3 min on 16 vCPUs (Intel Xeon).", "Together these used 51 vCPU-minutes."]}}